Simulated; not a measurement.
{"formula": "La2ZnBi4", "space_group": "P-4m2", "property": "electric field gradients and quadrupole couplings", "method": {"name": "r²SCAN+rVV10", "program": "dft", "known_error": "In our tests on 74 crystals, 83 quadrupole couplings of various elements lay typically 10% from the measured ones, and within 25% four times in five, though small ones can be far off."}, "notes": ["The gradients are for atoms at rest. Vzz is the tensor's principal value of largest size. A coupling is the size of eQVzz/h, for the isotope's tabulated quadrupole moment Q (Stone, IAEA, INDC(NDS)-0833, 2021, and for Bi arXiv:2503.19488). A site's number counts its element's sites in the structure's order. The gradients are calculated with harder PAW data than usual, which can change the gradients at elements other than Bi by about a tenth.", "Spin–orbit coupling is left out, which can move the gradients at and beside Bi. In our tests it moved some heavy elements' by next to nothing, and Bi's in Bi₂Se₃ by over half."], "caution": "Some of these results are doubtful; see the notes after them.", "structure": {"cell": {"a": 4.578, "c": 10.152}, "sites": [["La", "2g", 0, 0.5, 0.2398], ["Zn", "1a", 0, 0, 0], ["Bi", "1c", 0.5, 0.5, 0.5], ["Bi", "1d", 0, 0, 0.5], ["Bi", "2g", 0, 0.5, 0.8482]], "relaxed_in": "r²SCAN+rVV10", "starting_structure": "a calculated one from the Materials Project"}, "values": {"sites": {"La": {"Vzz_1e21_V_per_m2": -3.29, "asymmetry": 0.74, "isotope": "139La", "quadrupole_coupling_size_MHz": 16.4, "highest_NQR_line_MHz": 3.3}, "Zn": {"Vzz_1e21_V_per_m2": 1.45, "asymmetry": 0.0, "isotope": "67Zn", "quadrupole_coupling_size_MHz": 4.29, "highest_NQR_line_MHz": 1.29}, "Bi1": {"Vzz_1e21_V_per_m2": -87.6, "asymmetry": 0.0, "Vzz_axis": "along c", "isotope": "209Bi", "quadrupole_coupling_size_MHz": 894, "highest_NQR_line_MHz": 149}, "Bi2": {"Vzz_1e21_V_per_m2": -81.1, "asymmetry": 0.0, "Vzz_axis": "along c", "isotope": "209Bi", "quadrupole_coupling_size_MHz": 828, "highest_NQR_line_MHz": 138}, "Bi3": {"Vzz_1e21_V_per_m2": -51.7, "asymmetry": 0.39, "Vzz_axis": "at right angles to c", "isotope": "209Bi", "quadrupole_coupling_size_MHz": 527, "highest_NQR_line_MHz": 86.8}}}, "ground_state": {"method": "r²SCAN+rVV10", "program": "dft", "energy_above_hull_meV_per_atom": 0, "magnetic_order": "none"}, "notes_on_the_results": {"notes": ["By Löwdin's projections, Bi1's p orbital along the axis of Vzz holds 1.36 electrons, and the two across it 0.98 each on average; Bi2's p orbital along the axis of Vzz holds 1.35 electrons, and the two across it 0.99 each on average; Bi3's p orbital along the axis of Vzz holds 1.36 electrons, and the two across it 1.26 each on average. These counts move charge from anions to cations, so they compare only between sites with like neighbours, and to about 0.03 electron. In our tests such counts followed large changes of a gradient, but not always those of about 10%.", "At La and Zn, a coarser mesh of k-points may change the gradient by up to a quarter, or by 0.04 × 10²¹ V/m² where it is small."]}, "run_times": {"this_property": ["r²SCAN+rVV10 single point with electric field gradients, 2 runs (7 atoms, 800 eV cutoff): 48 s (968 k-points) and 75 s (1,960 k-points) on 16 vCPUs (AMD EPYC).", "r²SCAN+rVV10 single point (7 atoms, 432 k-points): 39 s on 4 vCPUs (AMD EPYC).", "Together these used 35 vCPU-minutes."]}}